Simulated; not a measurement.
{"formula": "HgAsP", "space_group": "R3m", "property": "effective masses", "method": {"name": "r²SCAN+rVV10 without spin–orbit coupling or phonons, as the bare bands' conductivity masses, averaged over each edge's carriers at 300 K", "program": "The DFT code and BoltzTraP2 26.3.1", "known_error": "In our tests against HSE06 with spin–orbit coupling, r²SCAN's mean masses were 8% off for the electrons of 12 semiconductors and 13% off for the holes of nine, which were mostly too light."}, "notes": ["A carrier's mass is the harmonic mean over directions.", "The distance to the next band is the least at one k-point, among the states within 0.1 eV of the edge.", "Spin–orbit coupling on its heavy atoms can change the masses markedly.", "Coordinates of k are in the reciprocal axes of the conventional cell.", "The remaining notes are on the crystal's structure and ground state.", "Without spin–orbit coupling, a narrow gap in r²SCAN+rVV10 of a compound of Sb, Te, Hg or Tl can be too wide as well as too narrow."], "structure": {"cell": {"a": 3.413, "c": 22.104}, "sites": [["Hg", "3a", 0, 0, 0], ["As", "3a", 0, 0, 0.1948], ["P", "3a", 0, 0, 0.4689]], "relaxed_in": "r²SCAN+rVV10", "starting_structure": "a calculated one from the Alexandria database"}, "values": {"electron_mass_mₑ": 0.23, "electron_masses_by_direction_mₑ": {"in the ab plane": 0.22, "along c": 0.26}, "electron_density_of_states_mass_mₑ": 0.78, "effective_density_of_conduction_states_at_300_K_per_cm3": 1.7e+19, "conduction_bottom_at": "near k = (0.33, 0, 1.16)", "distance_to_the_next_conduction_band_eV": 1.39, "hole_mass_mₑ": 0.32, "hole_masses_by_direction_mₑ": {"in the ab plane": 4.3, "along c": 0.11}, "hole_density_of_states_mass_mₑ": 1.9, "effective_density_of_valence_states_at_300_K_per_cm3": 6.7e+19, "valence_top_at": "Γ", "distance_to_the_next_valence_band_eV": 0.98}, "ground_state": {"method": "r²SCAN+rVV10", "program": "dft", "energy_above_hull_meV_per_atom": 63, "magnetic_order": "none"}, "notes_on_the_results": {"notes": ["The remaining notes are on the crystal's structure and ground state.", "The crystal's relaxation began in space group Cm with 3 atoms in the primitive cell, and ended within 0.03 Å of the higher symmetry of space group R3m."]}, "run_times": {"this_property": ["r²SCAN+rVV10 single point with band energies, 6 runs (3 atoms, 288 k-points): from 8 s (bands at 1 k-point) to 20 s (bands at 286 k-points) on 4 vCPUs (AMD EPYC), summing to 90 s.", "BoltzTraP2, band interpolation and Boltzmann transport (3 atoms, 2 bands, 686 irreducible k-points): 10 s on 4 vCPUs (Intel Xeon).", "Together these used 6.7 vCPU-minutes."]}}